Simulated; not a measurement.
{"property": "segregation of a dopant, solute or vacancy to a planar fault", "host": "Cu", "host_structure": "fcc", "fault": "intrinsic stacking fault on (1 1 1)", "guest": "Cd on a site of Cu", "series": ["Guests on sites of Cu at the intrinsic stacking fault on (1 1 1) in fcc Cu"], "definition": "A segregation energy is that of the cell with the guest at a site, less that with it at the reference, 11.4 Å from the fault's middle. A negative one means that the fault binds the guest.", "method": "r²SCAN, with plane waves and PAW, in a fixed periodic cell of 132 sites, in which the faults lie 23 Å apart and the guest 8.8 Å from its images. The learned potential PET-MAD, which knows no charge, relaxed 15 starts, with the guest or its neighbours pushed off each site. r²SCAN relaxed every atom, from each ideal site, keeping each start's symmetry. The plane waves faded out smoothly about a cutoff of 450 eV, with Gaussian smearing of 0.2 eV, and energies are taken to zero width. It was relaxed on 4×4×1 k-points, and its energy is on 7×7×2. The DFT code's search for lower electronic states ran on each final structure, on the coarser mesh, and included magnetic ones. PBEsol and RPBE repeated the main sites as single points on r²SCAN's structures, at 360 and 360 eV. The structures were scaled by 0.997 for PBEsol and 1.027 for RPBE, which brings the pure host to that functional's own volume. There is no spin–orbit coupling, and no vibration or temperature. Neighbours are listed out to 3.08 Å, or to 1.22 times the nearest one's distance if that is more.", "known_errors": "No segregation energy has been checked directly. The changes that they imply in an intrinsic fault's energy missed their check against four measured alloys of Cu and Ag, with 5 to 10% of solute: all fell, as measured, but the median error was 75% (8 mJ/m²), and the three of Cu fell too far. Wider or longer cells, or denser k-meshes, moved the energies of ten substitutional solutes in nonmagnetic elemental metals by 0.005 eV (5%) on average, and at most by 0.02. Larger cells weren't tried in compounds. A search with three times the starts and no symmetry changed one of 13 cases drawn at random, none of them an interstitial, by over 0.01 eV. That was Ni in TiN, by 0.06, which can leave its site in several directions. A metal's expansion is an estimate, corrected by the finer mesh's stress and a guessed stiffness, and can differ by 0.05 Å from its relaxed structure's.", "segregation_energy_on_the_site_nearest_the_fault's_middle_eV": {"r2SCAN": -0.04, "PBEsol": -0.042, "RPBE": -0.032}, "agreement": "The methods agree on the sign. They span 0.01, or 26% of their mean size.", "sites": [{"height_ang": -1.04, "segregation_energy_eV": {"r2SCAN": -0.04, "PBEsol": -0.042, "RPBE": -0.032}, "r2SCAN": {"without_the_guest": {"stacking": "hexagonal", "neighbours_ang": "9 Cu at 2.529, 3 Cu at 2.535", "bader_charge_e": 0.0}, "neighbours_ang": "6 Cu at 2.599, 6 Cu at 2.618", "move_off_the_site_ang": 0.0, "bader_charge_e": 0.19, "segregation_on_the_coarser_mesh_eV": -0.039}}, {"height_ang": -3.1, "segregation_energy_eV": {"r2SCAN": -0.011, "PBEsol": -0.012, "RPBE": -0.009}, "r2SCAN": {"without_the_guest": {"stacking": "cubic", "neighbours_ang": "12 Cu at 2.528", "bader_charge_e": 0.0}, "neighbours_ang": "6 Cu at 2.598, 6 Cu at 2.615", "move_off_the_site_ang": 0.0, "bader_charge_e": 0.19, "segregation_on_the_coarser_mesh_eV": -0.012}}, {"height_ang": -5.17, "segregation_energy_eV": {"r2SCAN": 0.002}, "r2SCAN": {"without_the_guest": {"stacking": "cubic", "neighbours_ang": "12 Cu at 2.528", "bader_charge_e": 0.0}, "neighbours_ang": "6 Cu at 2.598, 6 Cu at 2.615", "move_off_the_site_ang": 0.0, "bader_charge_e": 0.19, "segregation_on_the_coarser_mesh_eV": -0.001}}, {"height_ang": -9.3, "segregation_energy_eV": {"r2SCAN": 0.0}, "r2SCAN": {"without_the_guest": {"stacking": "cubic", "neighbours_ang": "12 Cu at 2.528", "bader_charge_e": 0.0}, "neighbours_ang": "6 Cu at 2.598, 6 Cu at 2.616", "move_off_the_site_ang": 0.0, "bader_charge_e": 0.19, "segregation_on_the_coarser_mesh_eV": 0.0}}, {"height_ang": 11.36, "role": "the reference", "stands_at_eV": 0.0, "r2SCAN": {"without_the_guest": {"stacking": "cubic", "neighbours_ang": "12 Cu at 2.528", "bader_charge_e": 0.0}, "neighbours_ang": "6 Cu at 2.598, 6 Cu at 2.616", "move_off_the_site_ang": 0.0, "bader_charge_e": 0.19}}], "change_in_the_fault's_energy_for_each_percent_of_those_sites_mJ_per_m2": {"about": "It's an estimate for dilute guests spread at random, with no segregation. One part sums the energies on the 6 atomic planes of Cu nearest the fault, and is uncertain by about 0.9, from the reference alone. The other is from the fault's own stress, as each per cent changes the lattice by +0.247%, taken as alike along all axes.", "r2SCAN": -2.0, "its_parts": {"from_the_sites": -2.8, "from_the_lattice": 0.8}}, "relaxation_volume_at_the_reference_from_the_cell's_pressure_r2SCAN_ang3": 8.5, "clean_fault_r2SCAN": {"energy_mJ_per_m2": 50.4, "expansion_along_the_normal_ang": 0.01, "volume_for_each_site_ang3": 11.43}, "perfect_crystal_r2SCAN": {"space_group": "Fm-3m (225)", "unstrained_cell_to_which_the_indices_refer": {"a_ang": 3.576, "b_ang": 3.576, "c_ang": 3.576, "alpha": 90.0, "beta": 90.0, "gamma": 90.0}, "bulk_modulus_at_fixed_shape_and_sites_GPa": 162}, "structures_r2SCAN": {"about": "The atoms are those nearest the guest, in Å from it, with z along the fault's normal.", "cell_ang": [[7.585, -4.379, 0.0], [0.0, 8.759, 0.0], [0.0, 0.0, 22.719]], "at_a_height_of_-1.04_ang": ["Cd 0.000 0.000 0.000", "Cu 1.307 2.247 0.000", "Cu 2.599 0.008 0.000", "Cu -1.292 -2.255 0.000", "Cu 1.292 -2.255 0.000", "Cu -2.599 0.008 0.000", "Cu -1.307 2.247 0.000", "Cu 1.302 0.752 -2.142", "Cu 0.000 -1.504 -2.142", "Cu -1.302 0.752 -2.142", "Cu 1.302 0.752 2.145", "Cu 0.000 -1.503 2.145", "Cu -1.302 0.752 2.145", "Cu -2.517 -1.453 -2.073", "Cu 2.517 -1.453 -2.073", "Cu 0.000 2.907 -2.073", "Cu -2.519 -1.454 2.083", "Cu 2.519 -1.454 2.083", "Cu 0.000 2.909 2.083", "Cu 0.000 0.000 4.170", "Cu -3.786 -2.186 0.002", "Cu 0.000 4.372 0.002", "Cu 3.786 -2.186 0.002", "Cu 1.262 -3.668 -2.082", "Cu -2.546 2.927 -2.082", "Cu 1.264 -3.665 2.091", "Cu -2.542 2.927 2.091", "Cu -1.265 -0.730 -4.164", "Cu 0.000 1.461 -4.164", "Cu 1.265 -0.730 -4.164"], "at_the_reference": ["Cd 0.000 0.000 0.000", "Cu 1.299 2.250 0.000", "Cu 2.598 0.000 0.000", "Cu -1.299 -2.250 0.000", "Cu 1.299 -2.250 0.000", "Cu -2.598 0.000 0.000", "Cu -1.299 2.250 0.000", "Cu 1.303 0.752 -2.140", "Cu -1.303 -0.752 2.140", "Cu 1.303 -0.752 2.140", "Cu 0.000 -1.504 -2.140", "Cu 0.000 1.504 2.140", "Cu -1.303 0.752 -2.140", "Cu 2.519 1.454 2.073", "Cu -2.519 -1.454 -2.073", "Cu 0.000 -2.908 2.073", "Cu 2.519 -1.454 -2.073", "Cu -2.519 1.454 2.073", "Cu 0.000 2.908 -2.073", "Cu 3.793 2.190 0.000", "Cu 0.000 4.379 0.000", "Cu 3.793 -2.190 0.000", "Cu 2.544 -2.926 2.079", "Cu 1.262 -3.667 -2.079", "Cu -1.262 3.667 2.079", "Cu -2.544 2.926 -2.079", "Cu 1.265 0.730 4.163", "Cu -1.265 -0.730 -4.163", "Cu 0.000 -1.461 4.163", "Cu 1.265 -0.730 -4.163"]}, "run_times": ["r²SCAN relaxation of the perfect crystal, in the DFT code (1 atoms): 12 s on 8 vCPUs (AMD EPYC).", "r²SCAN relaxation of a fault, with single points of it and of the perfect crystal, in the DFT code (11 atoms): 221 s on 16 vCPUs (AMD EPYC).", "a search of a guest's sites and forms on the learned potential PET-MAD (132 atoms): 49 s on 16 vCPUs (Intel Xeon).", "r²SCAN runs of the wide cell without a guest, in the DFT code, 2 runs (132 atoms): 68 to 160 s each on 16 vCPUs (AMD EPYC).", "r²SCAN relaxation and single point of a guest at one site, in the DFT code, 5 runs (132 atoms): 674 to 1,266 s each on 16 vCPUs (AMD EPYC).", "PBEsol search for the perfect crystal's volume, in the DFT code (1 atoms): 4 s on 8 vCPUs (AMD EPYC).", "PBEsol single points on r²SCAN's structures, in the DFT code, 3 runs (132 atoms): 258 to 540 s each on 16 vCPUs (AMD EPYC).", "RPBE search for the perfect crystal's volume, in the DFT code (1 atoms): 6 s on 8 vCPUs (AMD EPYC).", "RPBE single points on r²SCAN's structures, in the DFT code, 3 runs (132 atoms): 206 to 417 s each on 16 vCPUs (AMD EPYC)."]}